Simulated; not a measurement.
{"formula": "ScHfPt4In2", "space_group": "P-6m2", "property": "optical response and colour of a metal", "method": {"name": "r²SCAN", "program": "dft", "known_error": "In our tests on 21 metals, its reflectance near 633 nm missed the measured one by 4 percentage points in the median, but by 19 to 28 in copper, TiN and AuAl₂, and in an earlier test by 38 in VN."}, "notes": ["The spectrum is that of independent particles, without local fields or spin–orbit coupling. The free electrons' damping isn't calculated, but taken as 0.1 eV. The transitions between bands are smeared by 0.1 eV, and their lifetimes, which would smooth peaks and dips, are left out.", "A reflectance is a flat surface's at normal incidence, and the colour is that of its mirror reflection in daylight. They and ε are means over polarisations. The film is free-standing and has that mean ε, and the sunlight is AM1.5G. The sphere is far smaller than the wavelength, and a value for a range is a mean over photon energy. The dip is the lowest clear local minimum from 390 to 750 nm, and its place is only rough.", "The lowest plasmon is taken as the first energy at which ε₁ rises through zero with an ε₂ under 2, or under 5 if that zero is sharp. The strongest peak of energy loss can lie far higher. Over 8 eV ε₁ often grazes zero, so the plasmon can be many eV wide, and another zero could have counted. Its energy hasn't been tested against measurement."], "values": {"unscreened_plasma_energy_of_free_electrons_eV": 4.52, "least_unscreened_plasma_energy_over_polarisations_eV": 3.48, "polarisation_of_plasmon_and_onset": "across c", "lowest_plasmon_eV": 12.52, "interband_onset_eV": null, "reflectance_percent": {"450 nm": 44, "550 nm": 37, "633 nm": 40, "650 nm": 43}, "permittivity_at_633_nm": {"ε1": 1.7, "ε2": 11}, "dip_in_reflectance": {"wavelength_nm": 530, "reflectance_percent": 37}, "interband_ε2": {"0.5 eV": 60, "0.75 eV": 24, "1 eV": 14, "1.25 eV": 20, "1.5 eV": 15, "2 eV": 10, "3 eV": 15, "5 eV": 8.2}, "colour_CIELAB": {"L*": 68, "a*": 4, "b*": -6, "C*": 8}, "sunlight_absorbed_by_an_opaque_piece_percent": 47, "daylight_through_a_10_nm_film_percent": 38, "width_of_hyperbolic_range_eV": 0.0, "absorption_of_a_small_sphere_in_water_um2_per_um3": {"400 to 700 nm": 14, "700 to 1350 nm": 7.7}, "mean_interband_ε2_from_800_to_2500_nm": 23}, "structure": {"cell": {"a": 4.47, "c": 8.593}, "sites": [["Sc", "1a", 0, 0, 0], ["Hf", "1d", "1/3", "2/3", 0.5], ["Pt", "2g", 0, 0, 0.3434], ["Pt", "2h", "1/3", "2/3", 0.1616], ["In", "2i", "2/3", "1/3", 0.2423]], "relaxed_in": "r²SCAN", "starting_structure": "a calculated one from the Open Quantum Materials Database"}, "ground_state": {"method": "r²SCAN", "program": "dft", "energy_above_hull_meV_per_atom": 50, "magnetic_order": "none"}, "notes_on_the_results": {"notes": ["The free electrons' plasma energy is 4.52 eV (5.0 across c and 3.5 along c). The plasmon is given for light polarised across c, where the crystal conducts best. That polarisation's ε₁ first rises through zero at 1.92 eV, but with an ε₂ of 9.5 that is too damped to count as a plasmon. The lowest zero that is sharp, or has little loss, is the plasmon at 12.52 eV.", "Up to 8 eV, the mean ε₂ of the transitions between bands has local peaks of 20 at 1.3 eV and 15 at 2.9 eV. For light polarised across c, the ε₂ of the transitions between bands is already over 1 at 0.3 eV, the lowest energy that is looked at, so no onset is given. A clear window, in which it stays under 1 just above the plasmon, is looked for only where the plasmon lies under 5 eV.", "At 633 nm, depending on the polarisation, it reflects 39% across c and 43% along c, a contrast of 4 points.", "Between 0.5 and 5 eV, a small sphere of it in water absorbs with its most prominent peak at 1.89 eV, where its cross-section for each volume is 17 μm² per μm³ and ε is −0.59 + 9.6i for the polarisation that absorbs most. By 5 eV that cross-section has risen further, to 62. The sphere's plasmon needs ε₁ near −3.5 and a small ε₂.", "From 1.12 eV to 1.91 eV, ε₁ is negative for one polarisation and positive for another, and that is the widest of several such stretches. But to count as hyperbolic it has to be larger in size than ε₂ in both, and no such range is 0.05 eV wide. Within that stretch it comes nearest at 1.52 eV, where ε is −10 + 16i across c and 9.8 + 13i along c."]}, "run_times": {"this_property": ["r²SCAN single point with independent-particle optics (8 atoms, 500 k-points, 143 bands, k·p interpolation between the k-points): 64 s on 4 vCPUs (AMD EPYC)."]}}